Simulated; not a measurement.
{"formula": "Zr2Cd", "space_group": "I4/mmm", "property": "electron–phonon coupling and superconductivity", "method": {"name": "Harmonic phonons and their coupling to the electrons by linear response in r²SCAN, without spin–orbit coupling, and then the isotropic Eliashberg equations, with an assumed μ* of 0.13, the conventional value (arXiv:cond-mat/9604124), which we take at the phonons' root mean square energy", "program": "dft", "known_error": "In our tests on 39 superconductors it gave 0.3 to 5.5 times the measured transition temperature, and typically 1.3 times, on 20 its λ was typically 1.5 times the value inferred from experiment, and a few metals that hardly superconduct, or don't, got transitions of up to 12 K."}, "notes": ["The mesh of phonons stands for a supercell 13 Å wide. The electrons' smearing of 0.4 eV, with which the phonons were calculated, can hide a weak charge-density wave. For the sums over the Fermi surface, the phonons and their coupling were interpolated onto a much denser mesh.", "Our own script gets the gap at 0 K, which is Δ and not 2Δ, from the isotropic transition by Mitrović's fit, the coherence length from that gap, and the penetration depth from λ and the plasma energy, as means over directions for a crystal without defects."], "structure": {"cell": {"a": 3.091, "c": 13.974}, "sites": [["Zr", "4e", 0, 0, 0.3313], ["Cd", "2a", 0, 0, 0]], "relaxed_in": "r²SCAN", "starting_structure": "a calculated one from the Materials Project"}, "values": {"electron_phonon_coupling_lambda": 0.66, "lambda_by_the_element_that_moves": {"Zr": 0.48, "Cd": 0.18}, "three_lowest_branches_share_of_lambda_percent": 37, "most_strongly_coupled_share_of_the_zone_that_gives_half_of_lambda_percent": 35, "superconducting_temperature_K": 3.1, "superconducting_temperature_at_other_mu_star_K": {"0.10": 4.3, "0.16": 2.1}, "superconducting_temperature_anisotropic_K": 3.8, "superconducting_temperature_by_mcmillans_formula_K": 3.4, "superconducting_temperature_by_allen_and_dynes_formula_K": 3.5, "superconducting_gap_meV": 0.47, "gap_spread_percent": 82, "london_penetration_depth_nm": 61, "coherence_length_nm": 110, "sommerfeld_coefficient_with_phonon_enhancement_mJ_per_K2_per_mol_of_formula_units": 11, "states_of_both_spins_at_fermi_level_per_eV_per_atom": 0.9, "plasma_energy_eV": 4.2, "root_mean_square_fermi_speed_1e6_m_per_s": 0.41, "coupling_weighted_logarithmic_mean_phonon_energy_meV": 13, "coupling_weighted_root_mean_square_phonon_energy_meV": 16, "lambda_times_mean_square_phonon_energy_meV2": 170, "phonon_energy_below_which_half_of_lambda_lies_meV": 15, "highest_phonon_energy_meV": 27}, "ground_state": {"method": "r²SCAN", "program": "dft", "energy_above_hull_meV_per_atom": 0, "magnetic_order": "none"}, "notes_on_the_results": {"notes": ["The anisotropic transition temperature is from equations that let the gap vary over the Fermi surface, and follow the density of states away from the Fermi level. At a quarter of that temperature, the middle 90% of the states at the Fermi level have gaps of 0.33 to 0.77 meV, a spread of 82% of their mean.", "With an eighth of the points on the mesh for the Fermi surface, λ comes out within 1%, and the transition within 0.1 K. The full mesh's density of states is within 3% of the converged one. The phonons' own mesh wasn't refined. The phonons were calculated directly at none of the wavevectors that would double the primitive cell, so an instability there could be missed."]}, "run_times": {"this_property": ["r²SCAN single point (3 atoms, 128 k-points): 4 s on 4 vCPUs (Intel Xeon).", "r²SCAN relaxation (3 atoms, 576 k-points, 5 steps): 11 s on 4 vCPUs (Intel Xeon).", "r²SCAN relaxation (3 atoms, 3,087 k-points, 7 steps): 7 s on 16 vCPUs (Intel Xeon).", "r²SCAN DFPT electron–phonon coupling with its ground state, Boltzmann resistivity and Eliashberg equations (3 atoms, 675 k-points, 25-point q-mesh, 12,800-point fine k- and q-mesh): 6.7 min on 16 vCPUs (AMD EPYC).", "Together these used 1.8 vCPU-hours."]}}